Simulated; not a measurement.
{"formula": "SrIn2Te2Se2", "space_group": "Cccm", "property": "large polarons", "method": {"name": "r²SCAN+rVV10, by Fröhlich's model and Feynman's solution of it, from the band masses, the Born charges and the vibrations at Γ, with the response to a field in r²SCAN", "program": "dft", "known_error": "In our tests on six simple semiconductors and halides, the electrons' coupling lay within 20% of the value that follows from measurements in five (listed by Devreese, arXiv:cond-mat/0004497) and was half of it in CuCl (whose measured phonon we took from memory), and holes, edges of d or f bands and compounds of Pb, Bi or Po weren't tested."}, "notes": ["Spin–orbit coupling is left out. Where an edge is made of the levels of In or Te or Se, other than s levels, it can change that carrier's mass severalfold, and the other values change with the mass.", "Masses are in electron masses, at the polar phonons' energy from each band edge, and α is the Fröhlich coupling. The model leaves out short-range forces, which can trap a carrier whatever its α.", "Here k is in the reciprocal vectors of the cell that is given.", "The remaining notes are on the crystal's structure and ground state.", "The gap in r²SCAN+rVV10 is typically 20 to 30% too narrow, by our tests."], "caution": "Some of these results are doubtful; see the notes after them.", "structure": {"cell": {"a": 6.984, "b": 11.494, "c": 11.385}, "sites": [["Sr", "4a", 0, 0, 0.25], ["In", "8l", 0.0122, 0.263, 0], ["Te", "8l", 0.2348, 0.9342, 0], ["Se", "8k", 0.25, 0.25, 0.1774]], "relaxed_in": "r²SCAN+rVV10", "starting_structure": "a calculated one, made by putting other elements into a structure from the Materials Project or the Crystallography Open Database and relaxing it with the learned potential PET-OMat"}, "values": {"electron_frohlich_coupling": null, "electron_polaron_binding_meV": null, "electron_polaron_mass_m_e": null, "hole_frohlich_coupling": null, "hole_polaron_binding_meV": null, "hole_polaron_mass_m_e": null, "mean_longitudinal_polar_phonon_meV": null}, "ground_state": {"method": "r²SCAN+rVV10", "program": "dft", "energy_above_hull_meV_per_atom": 40, "magnetic_order": "none"}, "notes_on_the_results": {"notes": ["A polar vibration is so soft that the coupling depends on small errors in the forces. The lowest polar one lies at 22 cm⁻¹, and its kinetic energy is 41% Te, 35% In and 19% Se. Adding (2.5 meV)² to the square of each vibration's energy changes the coupling by more than our limit of 8%.", "ε∞ is 6.95 and ε₀ is 14.4, and 1/ε∞ − 1/ε₀, as a mean over directions, is 0.0729. The longitudinal polar modes that screen most lie between 4 and 27 meV. One mean stands for them only roughly. Of all this, only ε∞ counts as a value.", "Electrons, at a point near k = (0.53, 0, 0): the conductivity mass is 0.37, and α uses ⟨√m⟩² = 0.47. Summed over the polar modes, α is 1.61, and with a mean phonon of 15 meV the length √(ħ/2mω) is 23.0 Å. The polaron is bound by 25.3 meV, and its mass is 0.55. With the band's anisotropy, the coupling is taken to add to the polaron's mass as α = 2.03 would in a round band. By direction and band, the masses run from about 0.17 to 1.7 or more, so one mass stands for them only roughly. None of these numbers for the electrons counts as a value, since they rest on that soft vibration, and since in r²SCAN+rVV10 another valley at the zone-boundary point k = (0, 1, 0), or a flat stretch of the band, lies within 0.05 eV of their edge, and the model leaves that out.", "Holes, at a point near k = (0, 0, 0.39): the conductivity mass is 0.61, and α uses ⟨√m⟩² = 0.66. Summed over the polar modes, α is 1.84, and with a mean phonon of 15 meV the length √(ħ/2mω) is 19.4 Å. The polaron is bound by 28.9 meV, and its mass is 0.92. With the band's anisotropy, the coupling is taken to add to the polaron's mass as α = 2.11 would in a round band. By direction and band, the masses run from about 0.34 to 1.0 or more, so one mass stands for them only roughly. None of these numbers for the holes counts as a value, since they rest on that soft vibration."]}, "run_times": {"this_property": ["r²SCAN+rVV10 finite-difference Γ-point phonons with their ground state (14 atoms, 32 k-points): 5.5 min on 4 vCPUs (Intel Xeon Platinum 8488C).", "r²SCAN DFPT permittivity and Born charges with their ground state (14 atoms, 32 k-points, 108-point k-mesh for the density and further k-points of its own for the field's response): 7.8 min on 4 vCPUs (Intel Xeon Platinum 8259CL).", "r²SCAN+rVV10 single point with band energies, 5 runs (14 atoms, 24 k-points): from 12 s (bands at 1 k-point) to 1.9 min (bands at 106 k-points) on 4 vCPUs (Intel Xeon), summing to 4.1 min.", "Together these used 70 vCPU-minutes."]}}